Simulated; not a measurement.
{"film": "porous organosilicate glass (SiCOH) with two methyl groups to three Si", "guest": "Mo", "charge": "0", "method": "Plane-wave PAW DFT in our DFT code, at Γ, in fixed periodic cells with one added atom of the guest. Many starts were proposed by a learned potential, and r²SCAN found every structure here, with a cutoff of 330 eV, coarse grids and a held total spin. Energies are single points at those structures, with a free spin and the program's search for lower electronic states, in r²SCAN, r²SCAN+rVV10 and PBEsol at 570 eV, and in HSE06 and DD-PBE0 at 510 eV. (The cutoffs are smooth, and the program's warnings quote their upper ends, 10% higher.) Another method may prefer another site, spin or path than r²SCAN's. DD-PBE0 is PBE0 with 1/ε∞ of exact exchange, here 0.54. A full shell with a wide gap was tested for a magnetic state only in r²SCAN. There is no spin–orbit coupling, and no thermal or zero-point term. A cell's highest filled and lowest empty Kohn–Sham levels are given where they lie at the guest, shifted for its images, which can put them outside the gap.", "cells": "The film is modelled by 5 periodic cells, with no surface, which were chosen from 12 for a low energy and a wide gap. Each was built from chosen groups, with no dangling bond, by Wooten, Winer and Weaire's bond switching on our own rough springs, at a chosen 1.12 g/cm³ and around a pore about 1 nm wide, so its chemistry is assumed, and a deposited film has more defects. The learned potential PET-MAD-S 1.6 then relaxed each, with or without a brief anneal, and kept whichever of 50 or more local disturbances lowered it, and r²SCAN+rVV10 relaxed it to zero stress. This record uses 3 of them.", "check_against_measurements": "This film and charge haven't been checked. In the method's main check, which it missed, singly charged ions' barriers in SiO₂ and As₂Se₃ were about a quarter too low. Six looser comparisons were from 56% too low to 31% too high, and four disputed or doubtful measurements were missed by factors of 2 to 9.", "known_errors": "Cells' barriers scatter by a median 21% of their mean. A missed chain leaves a barrier too high, and a missed site too low. Searched twice as hard from another seed, 11 barriers under 2.8 eV moved by a mean of 7% (37% at worst). Higher ones are usually too high: 11 moved by a mean of 12% (39% at worst), mostly downwards. The RPA, at r²SCAN's structures, differed from 113 full shells' barriers by a mean of 4%, and VASP's r²SCAN from 14 barriers by 1%. In cells four times as large, 9 barriers at charge +1 moved by a mean of 1.4%, and 3 other saddles weren't found again. Real films have rarer and deeper traps, and other defects, than a few small cells do.", "film_alone": {"atoms_in_a_cell": {"Si": 27, "C": 18, "O": 45, "H": 54}, "density_g_per_cm3": 1.29, "r²SCAN_permittivity_at_Γ_as_a_median_of_three_cells": {"static": 2.59, "optical": 1.85}, "gap_at_Γ_eV": {"r²SCAN": 6.39, "r²SCAN+rVV10": 6.26, "PBEsol": 5.65, "HSE06": 7.02, "DD-PBE0": 10.24}}, "definitions": "A cell's barrier is the highest top on the lowest chain of hops found that takes the guest from its lowest site to a site at least 10 Å away, and counts from the lowest site. The search, in r²SCAN, pulled the guest from the low sites in many directions, ran elastic bands between some of them, converged the saddles that mattered, and relaxed to both sides of each. The other methods were run only at the first site and r²SCAN's one or two highest tops, so they can miss their own highest. It's that atom's own barrier, with no field and no other defect. The charge is the whole cell's, and the barrier has no correction for its images. The film's strain energy is that of its atoms as they stand, with the guest taken away, over the untouched film. Its lasting change compares the last site with the first, each emptied and relaxed. Two of the film's atoms count as bonded up to 0.33 Å over their covalent radii's sum, unless both are Si, Ge, B or P and they share two or more N, O or C neighbours. A bond is listed as broken or made only if their distance also changes by over 0.5 Å, and a metal's contacts with metals, Si or Ge aren't listed.", "this_charge's_mean_energy_over_the_stablest_at_mid-gap_eV": {"r²SCAN": 0.23, "HSE06": 0.59}, "mean_barrier_eV": {"r²SCAN": 2.53, "r²SCAN+rVV10": 2.57, "PBEsol": 2.77, "HSE06": 2.52, "DD-PBE0": 2.54}, "methods_spread_percent_of_r²SCAN's": 10, "methods_agree_on_the_cells'_order": false, "rates": {"about": "log₁₀ of the rate a second of such a move, from each method's mean barrier, with an assumed prefactor of 10¹³ a second, no field, and the film and the charge unchanged. An error of 0.2 eV is 1.5 powers of ten at 400 °C.", "100 °C": {"r²SCAN": -21.2, "r²SCAN+rVV10": -21.7, "PBEsol": -24.4, "HSE06": -21.0, "DD-PBE0": -21.3, "r²SCAN's_slowest_and_fastest_cells": [-23.3, -17.1]}, "400 °C": {"r²SCAN": -5.9, "r²SCAN+rVV10": -6.2, "PBEsol": -7.7, "HSE06": -5.9, "DD-PBE0": -6.0, "r²SCAN's_slowest_and_fastest_cells": [-7.1, -3.7]}}, "by_cell": {"cell 1": {"search": "9 paths that a learned potential proposed, 267 pulls (11 of them drawing together atoms of the film that had lost a bond) and 11 bands met 212 sites and 36 converged saddles, in 19,449 force calls, of which the last 4,359 gained little or nothing.", "barrier_eV": {"r²SCAN": 2.23, "r²SCAN+rVV10": 2.2, "PBEsol": 1.96, "HSE06": 2.23, "DD-PBE0": 2.49}, "r²SCAN": {"lowest_site": {"film's_bonds_changed": {"broken": {"C–H": 1}}, "neighbours_Å": "H 1.73, C 2.20, O 2.44, O 2.52", "guest's_Bader_charge_e": 1.01, "cell's_moment_μB": 4.0, "guest's_Hirshfeld_moment_μB": 3.61, "highest_filled_level": {"over_the_film's_valence_edge_eV": 3.34, "share_on_the_guest": 0.74}, "film's_strain_energy_eV": 5.12}, "highest_top": {"distance_from_the_lowest_site_Å": 5.9, "film's_bonds_changed_since_then": {"broken": {"Si–O": 1}, "made": {"C–H": 1}}, "neighbours_Å": "O 2.02, Si 2.48", "guest's_Bader_charge_e": 0.67, "cell's_moment_μB": 4.0, "guest's_Hirshfeld_moment_μB": 3.65, "highest_filled_level": {"over_the_film's_valence_edge_eV": 2.95, "share_on_the_guest": 0.34}, "lowest_empty_level": {"over_the_film's_valence_edge_eV": 5.45, "share_on_the_guest": 0.59}, "film's_strain_energy_eV": 4.05}, "hops": [{"top_eV": 1.44, "neighbours_at_the_top_Å": "O 2.30", "next_site_eV": 1.6, "neighbours_there_Å": "O 2.12, O 2.27, Si 2.46", "guest_moves_Å": 5.1, "film's_largest_move_Å": 3.1, "lesser_sites_passed": 4}, {"top_eV": 2.23, "top_is": "the highest point of a pull or a band, as no saddle converged", "neighbours_at_the_top_Å": "O 2.02, Si 2.48", "next_site_eV": 1.37, "neighbours_there_Å": "O 1.98, H 2.14, H 2.37, O 2.47, Si 2.54", "guest_moves_Å": 2.4, "film's_largest_move_Å": 2.1, "lesser_sites_passed": 1}, {"top_eV": 2.17, "neighbours_at_the_top_Å": "H 1.88, O 2.22", "next_site_eV": 0.29, "neighbours_there_Å": "H 1.72, C 2.17, O 2.40, O 2.47", "guest_moves_Å": 1.4, "film's_largest_move_Å": 1.8}, {"top_eV": 0.45, "next_site_eV": 0.05, "neighbours_there_Å": "H 1.74, C 2.19, O 2.41, O 2.51", "guest_moves_Å": 1.0, "film's_largest_move_Å": 3.0, "lesser_sites_passed": 1}, {"top_eV": 1.2, "top_is": "the highest point of a pull or a band, as no saddle converged", "neighbours_at_the_top_Å": "H 1.69, C 2.15, O 2.60, O 2.78", "next_site_eV": 0.45, "neighbours_there_Å": "H 1.73, C 2.20, O 2.43, O 2.45", "guest_moves_Å": 3.1, "film's_largest_move_Å": 4.8}], "film's_bonds_changed_at_the_end": {"broken": {"C–H": 1}, "made": {"C–H": 1}}, "lasting_change_in_the_film_eV": -0.04}}, "cell 2": {"search": "105 pulls and 3 bands met 90 sites and 8 converged saddles, in 5,713 force calls, of which the last 3,930 gained little or nothing.", "barrier_eV": {"r²SCAN+rVV10": 2.75, "PBEsol": 3.13, "HSE06": 2.68, "DD-PBE0": 2.6}, "r²SCAN": {"lowest_site": {"film's_bonds_changed": {"broken": {"C–H": 1}}, "neighbours_Å": "H 1.73, C 2.18, O 2.40, O 2.49", "guest's_Bader_charge_e": 0.99, "cell's_moment_μB": 4.0, "guest's_Hirshfeld_moment_μB": 3.6, "highest_filled_level": {"over_the_film's_valence_edge_eV": 3.4, "share_on_the_guest": 0.77}, "film's_strain_energy_eV": 5.07, "atoms_within_3.6_Å_of_the_guest_xyz": "H -0.43 -1.32 -1.03; C 1.33 -1.27 1.16; O -0.64 2.07 -1.04; O -0.01 2.06 1.40; H 2.34 -0.95 0.86; H 1.22 -2.31 0.86; Si -0.42 3.12 0.21; Si 1.10 -1.08 2.95; H -2.49 -1.75 1.54; O 0.68 0.47 3.34; H -0.03 -1.34 -3.19; H -2.50 -0.22 2.42; Si 0.62 2.00 2.92"}, "highest_top": {"distance_from_the_lowest_site_Å": 6.1, "film's_bonds_changed_since_then": "none", "neighbours_Å": "H 1.73, H 2.42, H 2.43", "guest's_Bader_charge_e": 0.51, "cell's_moment_μB": 4.0, "guest's_Hirshfeld_moment_μB": 4.66, "highest_filled_level": {"over_the_film's_valence_edge_eV": 2.65, "share_on_the_guest": 0.75}, "film's_strain_energy_eV": 4.62, "atoms_within_3.6_Å_of_the_guest_xyz": "H 0.58 -0.14 -1.62; H 0.00 -0.58 2.35; H -0.59 1.11 2.08; C -0.85 0.11 2.47; H -1.74 -0.28 1.97; H -0.17 1.11 -3.14; H 2.27 -1.47 -1.98"}, "hops": [{"top_eV": 0.53, "neighbours_at_the_top_Å": "H 1.72, C 2.17, H 2.41", "next_site_eV": 0.34, "neighbours_there_Å": "H 1.74, C 2.17, H 2.40, H 2.43, O 2.50", "guest_moves_Å": 3.6, "film's_largest_move_Å": 4.6, "lesser_sites_passed": 2}, {"top_eV": 0.96, "top_is": "the highest point of a pull or a band, as no saddle converged", "neighbours_at_the_top_Å": "H 1.74, C 2.27, H 2.33, H 2.38, H 2.41", "next_site_eV": 0.6, "neighbours_there_Å": "H 1.72, C 2.14, H 2.31", "guest_moves_Å": 1.2, "film's_largest_move_Å": 2.0, "lesser_sites_passed": 1}, {"neighbours_at_the_top_Å": "H 1.73, H 2.42, H 2.43", "next_site_eV": 2.26, "neighbours_there_Å": "H 1.76, O 2.45", "guest_moves_Å": 6.0, "film's_largest_move_Å": 5.6, "lesser_sites_passed": 1}, {"top_eV": 2.6, "neighbours_at_the_top_Å": "H 1.75, O 2.57, O 2.72", "next_site_eV": 0.09, "neighbours_there_Å": "H 1.73, C 2.19, O 2.47", "guest_moves_Å": 5.0, "film's_largest_move_Å": 5.6, "lesser_sites_passed": 2}], "film's_bonds_changed_at_the_end": "none", "lasting_change_in_the_film_eV": 0.0}}, "cell 3": {"search": "99 pulls and 4 bands met 107 sites and 7 converged saddles, in 6,215 force calls, of which the last 4,049 gained little or nothing.", "barrier_eV": {"r²SCAN": 2.68, "r²SCAN+rVV10": 2.76, "PBEsol": 3.2, "HSE06": 2.66, "DD-PBE0": 2.52}, "r²SCAN": {"lowest_site": {"film's_bonds_changed": {"broken": {"C–H": 1}}, "neighbours_Å": "H 1.71, C 2.18, O 2.49, O 2.61", "guest's_Bader_charge_e": 1.0, "cell's_moment_μB": 4.0, "guest's_Hirshfeld_moment_μB": 3.63, "highest_filled_level": {"over_the_film's_valence_edge_eV": 3.13, "share_on_the_guest": 0.76}, "film's_strain_energy_eV": 5.05, "atoms_within_3.6_Å_of_the_guest_xyz": "H -0.25 0.77 -1.51; C 2.04 -0.54 -0.55; O -2.34 0.80 0.29; O 1.20 -1.15 2.01; H 2.62 0.36 -0.78; H 2.07 -1.21 -1.41; Si 2.53 -1.35 0.97; H 0.62 2.31 2.10; O -2.22 -0.99 2.12; H -0.63 3.21 -0.72; Si -2.87 0.45 1.79; Si -2.75 1.96 -0.84"}, "highest_top": {"distance_from_the_lowest_site_Å": 7.9, "film's_bonds_changed_since_then": "none", "neighbours_Å": "H 1.74", "guest's_Bader_charge_e": 0.5, "cell's_moment_μB": 4.0, "guest's_Hirshfeld_moment_μB": 4.68, "highest_filled_level": {"over_the_film's_valence_edge_eV": 3.52, "share_on_the_guest": 0.81}, "film's_strain_energy_eV": 4.63, "atoms_within_3.6_Å_of_the_guest_xyz": "H -0.77 -1.07 -1.13; O 2.19 1.79 0.70; O 0.46 1.30 2.57; H -1.95 1.57 -2.02; Si 2.05 1.45 2.27; O -1.10 3.08 1.39"}, "hops": [{"top_eV": 0.64, "neighbours_at_the_top_Å": "H 1.70, C 2.15, O 2.57", "next_site_eV": 0.43, "neighbours_there_Å": "H 1.72, C 2.16, O 2.41", "guest_moves_Å": 2.0, "film's_largest_move_Å": 2.9, "lesser_sites_passed": 1}, {"top_eV": 0.63, "neighbours_at_the_top_Å": "H 1.72, C 2.14, O 2.45", "next_site_eV": 0.2, "neighbours_there_Å": "H 1.73, C 2.17, O 2.47, O 2.51", "guest_moves_Å": 2.5, "film's_largest_move_Å": 2.1, "lesser_sites_passed": 1}, {"top_eV": 2.68, "neighbours_at_the_top_Å": "H 1.74", "next_site_eV": 0.15, "neighbours_there_Å": "H 1.73, C 2.19, O 2.42, O 2.52", "guest_moves_Å": 8.8, "film's_largest_move_Å": 5.9, "lesser_sites_passed": 3}], "film's_bonds_changed_at_the_end": "none", "lasting_change_in_the_film_eV": 0.0}}}, "doubts": ["Some of these results are doubtful; see the notes after them."], "notes_on_the_results": {"doubts": ["The highest top in cell 1 is the highest point of a pull or a band, as no saddle converged, so it's rough."]}, "run_times": ["further relaxations at one charge, in r²SCAN at the searches' cutoff, in our DFT code, 3 runs (145 atoms): 172 to 244 s each on one H200.", "a stretch of the search for hops, in r²SCAN at the searches' cutoff, in our DFT code, 4 runs (145 atoms): 691 to 3,034 s each on one H200.", "searches for saddles and their ends with a learned potential, and not DFT, 2 runs (145 atoms): 1,090 to 1,136 s each on one shared H100.", "saddles from proposed paths, in r²SCAN at the searches' cutoff, in our DFT code (145 atoms): 842 s on one H200.", "single points in r²SCAN, with the search for lower states, in our DFT code, 9 runs (144 to 145 atoms): 59 to 2,028 s each on 8 vCPUs (AMD EPYC, Intel Xeon).", "single points in r²SCAN, then r²SCAN+rVV10, then PBEsol, with the search for lower states, in our DFT code, 8 runs (145 atoms): 183 to 623 s each on 8 vCPUs (AMD EPYC, Intel Xeon).", "single points in HSE06, then DD-PBE0, with the search for lower states, in our DFT code, 3 runs (145 atoms): 39 to 63 s each on one H100.", "relaxations of the film with the guest taken out, in r²SCAN at the searches' cutoff, in our DFT code, 3 runs (144 atoms): 338 to 922 s each on 4 vCPUs (AMD EPYC, Intel Xeon).", "single points in HSE06, then DD-PBE0, with the search for lower states, in our DFT code, 3 runs (145 atoms): 28 to 46 s each on one H200.", "single points in HSE06, then DD-PBE0, with the search for lower states, in our DFT code, 2 runs (145 atoms): 2,944 to 3,444 s each on 16 vCPUs (Intel Xeon)."]}